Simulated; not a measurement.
{"formula": "Sr2ZnSi2O7", "space_group": "P-42_1m", "property": "point defect", "of": {"defect": "Al on Zn's site"}, "method": {"name": "HSE06 supercell at one k-point, with the atoms held where r²SCAN left them after a search in PBEsol, and corrected for its size", "program": "VASP 6.6.1, with our DFT code for the band gap and the permittivities, and pydefect 0.10.1 for the correction"}, "notes": ["Charges from +1 to −1 were calculated, in a supercell of 48 atoms whose images lie 9.5 Å apart. There, at one mean-value k-point, away from Γ, VASP relaxed eleven defect structures with PBEsol, and then, with r²SCAN, the best at each charge that the defect held. A relaxation stops, often at its first step in the second functional, once it is predicted to gain under 4 meV more in the first or 8 meV in the second, and that gain is counted. One that runs out of steps may have up to 50 meV left. The size correction (after Kumagai and Oba) uses a static permittivity of 6.9 to 8.8 by axis.", "Only the nearest neighbours are listed, so longer bonds may be left out.", "The remaining notes are on the crystal's structure and ground state.", "The gap in r²SCAN is typically 20 to 30% too narrow, by our tests."], "caution": "Some of these results are doubtful; see the notes after them.", "values": {"host_band_gap_eV": 5.81, "stable_charges": [1, -1], "further_charges_may_be_stable": true, "transition_levels": [{"charges": "+1/-1", "above_valence_band_eV": 5.68, "below_conduction_band_eV": 0.13}]}, "structure": {"cell": {"a": 8.002, "c": 5.169}, "sites": [["Sr", "4e", 0.1655, 0.6655, 0.4931], ["Zn", "2a", 0, 0, 0], ["Si", "4e", 0.3613, 0.8613, 0.0529], ["O", "2c", 0, 0.5, 0.8393], ["O", "4e", 0.3603, 0.8603, 0.7432], ["O", "8f", 0.0799, 0.1903, 0.8012]], "relaxed_in": "r²SCAN", "starting_structure": "a calculated one from the Materials Project"}, "ground_state": {"method": "r²SCAN", "program": "our DFT code", "energy_above_hull_meV_per_atom": 0, "magnetic_order": "none"}, "notes_on_the_results": {"notes": ["VASP then ran HSE06 on two of the defect's structures and on the perfect cell, with the atoms held. Those are the states that were stable in r²SCAN or might become so, and the hybrid hasn't tested any other charge. The valence-band top is the perfect cell's highest level, moved by r²SCAN's step from its k-point to the true top, and the gap of 5.8 eV is HSE06's by our DFT code.", "As the Fermi level rises through the gap, the defect's charge goes from +1 to −1. (+1/−1) lies 5.68 eV above the valence-band top and 0.13 eV below the conduction-band bottom. It takes more than one electron at once, but there the charge 0 lies 0.04 eV higher by a hydrogen-like estimate, so near that a negative U isn't shown.", "Counting from the valence-band top, the study from r²SCAN's energies, in the same gap, has (+1/−1) at 5.59 eV.", "At a charge of +1, it has 4 O at 1.77 Å, where Zn had 4 O at 1.95 Å. At a charge of −1, it has 4 O at 1.74 to 1.90 Å, where Zn had 4 O at 1.95 Å, and lies 0.3 Å off the site, and one O atom has moved 1.3 Å off its site.", "At a charge of −1 the extra electrons spread widely from each of the search's usual starting structures that settled in PBEsol, whose conduction band lies too low. So four distorted starting structures were relaxed again at a k-point where that band lies 0.88 eV higher. The lowest structure that kept those electrons localised was relaxed in r²SCAN at the usual k-point, and kept them there too.", "HSE06 often makes so wide a gap too narrow, by a few tenths of an eV or, in the widest, by over 2 eV, so levels may lie further from one edge or both than is given, and one just inside the true gap may be missed."], "on_the_method": {"known_error": "Twenty donors' levels were 0.13 eV from measured ones on average, but the eight deeper than 0.1 eV were 0.3 off and the worst 1.2."}}, "run_times": {"this_property": ["Our DFT code, r²SCAN single point (24 atoms, 24 k-points): 7 s on 4 vCPUs (AMD EPYC 9R45).", "Our DFT code, HSE06 single point (24 atoms, 16 k-points): 37 s on 16 vCPUs (Intel Xeon).", "Our DFT code, r²SCAN single point with band energies (24 atoms, 54 k-points, bands at 4 k-points): 20 s on 4 vCPUs (Intel Xeon).", "Our DFT code, r²SCAN DFPT Γ-point phonons, permittivity and Born charges with their ground state (24 atoms, 24 k-points, further k-points of its own for the field's response): 2.5 min on 4 vCPUs (Intel Xeon 6975P-C).", "pydefect, finite-size charge corrections, 13 runs: 1 to 3 s each on 4 vCPUs (AMD EPYC), summing to 30 s.", "Its runs, timed or not, include those on the perfect crystal, and the semilocal search for the defect's structures."]}}